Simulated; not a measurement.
{"formula": "Hg5CrO6", "space_group": "C2/c", "property": "spin–orbit splittings at the band edges", "method": {"name": "r²SCAN with spin–orbit coupling", "program": "dft", "known_error": "In our tests on 11 semiconductors with no atom heavier than tellurium, r²SCAN's split-off energies were typically 5% under the measured ones (in Carrier and Wei, arXiv:cond-mat/0403409), while its gaps are usually too narrow, and its spin splittings have had only one test against measurement (Sakano et al., arXiv:1205.3005)."}, "notes": ["The bands, and so the gap, were made self-consistent with spin–orbit coupling, with no atom moved.", "The crystal has an inversion, which with time reversal keeps every level twofold, so no band's spins are split.", "Coordinates of k are in the reciprocal axes of the conventional cell.", "The remaining notes are on the crystal's structure and ground state.", "In our tests on oxides, the gap in r²SCAN with a U missed measured ones by 0.5 eV on average, and was about as often too wide as too narrow."], "structure": {"cell": {"a": 11.245, "b": 11.748, "c": 6.677, "beta": 98.05}, "sites": [["Hg", "4a", 0, 0, 0], ["Hg", "8f", 0.1615, 0.226, 0.2909], ["Hg", "8f", 0.226, 0.4245, 0.1955], ["Cr", "4e", 0, 0.6824, 0.25], ["O", "8f", 0.0049, 0.2353, 0.5508], ["O", "8f", 0.1216, 0.3977, 0.791], ["O", "8f", 0.1428, 0.0506, 0.365]], "relaxed_in": "r²SCAN+U (U = 1 eV on Cr)", "starting_structure": "a measured one from the Crystallography Open Database"}, "values": {"r²SCAN_gap_without_the_coupling_eV": 1.33, "r²SCAN_gap_with_the_coupling_eV": 1.34, "valence_top_at": "near k = (0, 0.17, 0)", "conduction_bottom_at": "zone-boundary point k = (0, 1, 0)", "valence_spin_splitting_meV": 0, "valence_spin_splitting_coefficient_α_eV_Å": 0, "conduction_spin_splitting_meV": 0, "conduction_spin_splitting_coefficient_α_eV_Å": 0}, "ground_state": {"method": "r²SCAN+U", "program": "dft", "energy_above_hull_meV_per_atom": 0, "magnetic_order": "none"}, "notes_on_the_results": {"notes": ["Without the coupling, neither edge is a threefold level that lies clear of the other bands, so no split-off energy is given."]}, "run_times": {"this_property": ["r²SCAN single point (24 atoms, 24 k-points): 31 s on 4 vCPUs (Intel Xeon).", "r²SCAN single point (24 atoms, 96 k-points): 23 s on 16 vCPUs (Intel Xeon).", "r²SCAN single point with band energies, 2 runs (24 atoms, 24 k-points): 18 s (bands at 15 k-points) and 28 s (bands at 67 k-points) on 16 vCPUs (Intel Xeon).", "r²SCAN single point with band energies (24 atoms, 24 k-points, bands at 11 k-points): 30 s on 4 vCPUs (Intel Xeon).", "r²SCAN+SOC single point with band energies (24 atoms, 24 k-points, with a search for the band edges over many further k-points): 32 s on 16 vCPUs (Intel Xeon).", "Together these used 31 vCPU-minutes."]}}